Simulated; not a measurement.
{"formula": "ZrCu2Al4", "space_group": "P2_1/m", "property": "Bader charges", "method": {"name": "r²SCAN, with Bader's analysis of the density", "program": "our DFT code", "known_error": "In our tests on over 100 crystals, our DFT code's and VASP's mean charges of an element differed by 0.01 e in the median, and by about 0.3 e at most, in perchlorates, where our DFT code's match a calculation with all the electrons."}, "notes": ["Sites are numbered by element in the order of the structure's list, and are given only where an element's atoms differ by 0.05 e or more.", "A Bader charge is not an oxidation state: in a salt it's usually smaller, and in an alloy it also counts how the atoms share the space.", "Our own script averages the atoms' charges, and gives any maximum of the density on a bond between two like atoms of a non-metal or metalloid to those atoms.", "Electrons between the atoms, as in an electride, count as an atom's unless the density has a maximum there."], "values": {"mean_charges_e": {"Zr": 1.22, "Cu": -2.8, "Al": 1.1}, "charges_of_unlike_sites_e": {"Cu1": -2.62, "Cu2": -2.98, "Al1": 0.91, "Al2": 0.78, "Al3": 1.25, "Al4": 1.45}, "mean_basin_volumes_Å3": {"Zr": 15.8, "Cu": 24.5, "Al": 10.6}}, "structure": {"cell": {"a": 6.409, "b": 4.054, "c": 8.764, "beta": 109.63}, "sites": [["Zr", "2e", 0.143, 0.25, 0.2808], ["Cu", "2e", 0.7162, 0.25, 0.9188], ["Cu", "2e", 0.7207, 0.25, 0.4358], ["Al", "2e", 0.1006, 0.25, 0.6173], ["Al", "2e", 0.1156, 0.25, 0.9384], ["Al", "2e", 0.5132, 0.25, 0.6224], ["Al", "2e", 0.5561, 0.25, 0.1397]], "relaxed_in": "r²SCAN", "starting_structure": "a calculated one from the Alexandria database"}, "ground_state": {"method": "r²SCAN", "program": "our DFT code", "energy_above_hull_meV_per_atom": 57, "magnetic_order": "none"}, "run_times": {"this_property": ["Our DFT code, r²SCAN single point with Bader charges (14 atoms, 384 k-points): 31 s on 16 vCPUs (AMD EPYC)."]}}